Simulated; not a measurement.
{"formula": "MgIn4SnSe8", "space_group": "R3m", "property": "phonon spectrum", "method": {"name": "harmonic phonons by finite displacements in r²SCAN+rVV10", "program": "The DFT code for the forces and phonopy 4.13 for the interpolation, with our own scripts for the force constants and sums", "known_error": "In our tests on crystals that r²SCAN makes metals without moments, the entropy at 298 K was typically 2% from the measured one and at worst 13% too low (13 crystals), the highest optical frequency at Γ, without any longitudinal shift, typically 4% and at worst 14% (14), and the zone's boundary wasn't tested."}, "notes": ["The force constants are from frozen waves at 4 distinct wavevectors, on a superlattice that is at least 16 Å across. The softest waves were calculated again with more k-points.", "The electrons are smeared by 0.15 eV, which weakens any anomaly that comes from the Fermi surface.", "The sums over the modes are given whether or not the crystal survives to each temperature, and leave out anharmonicity, thermal expansion and the electrons' part.", "The k-points can move a metal's low modes far: in our tests a denser mesh raised one by half in one metal, and made a large imaginary one real in another.", "An instability that the Fermi surface causes between the calculated wavevectors could be missed, as could a weak one to a uniform strain.", "The Debye temperature is that of a Debye spectrum with the same mean frequency, and can lie far from the usual one, which rests on the sound waves.", "The dispersion's lines are in the reciprocal axes of the conventional cell, and run from Γ up to the wave that doubles the primitive cell. A point with * is interpolated, which is least sure for the lowest branches, and can make a real mode imaginary.", "Wavevectors q are in the reciprocal axes of the conventional cell.", "The values leave out spin–orbit coupling."], "structure": {"cell": {"a": 8.138, "c": 19.693}, "sites": [["Mg", "3a", 0, 0, 0], ["In", "3a", 0, 0, 0.2416], ["In", "9b", 0.17, 0.83, 0.4549], ["Sn", "3a", 0, 0, 0.6271], ["Se", "3a", 0, 0, 0.3793], ["Se", "3a", 0, 0, 0.8666], ["Se", "9b", 0.1627, 0.8373, 0.7134], ["Se", "9b", 0.1756, 0.8244, 0.2001]], "relaxed_in": "r²SCAN+rVV10", "starting_structure": "a calculated one from the Alexandria database"}, "values": {"has_imaginary_modes": false, "highest_frequency_cm-1": 269, "optical_frequencies_at_gamma_cm-1": [33, 33, 37, 48, 54, 54, 59, 59, 90, 94, 94, 102, 102, 102, 117, 117, 125, 131, 131, 132, 143, 143, 152, 153, 153, 153, 158, 158, 158, 177, 186, 186, 198, 199, 199, 207, 241, 262, 262], "frequencies_at_zone_boundary_cm-1": {"q = (1/2, 0, 1/2)": [24, 26, 32, 33, 41, 51, 51, 60, 66, 67, 82, 95, 98, 102, 105, 110, 111, 117, 122, 122, 126, 134, 134, 137, 138, 146, 147, 153, 153, 156, 159, 161, 165, 172, 175, 192, 197, 205, 212, 242, 259, 266], "q = (0, 1/2, 1)": [27, 39, 43, 44, 48, 52, 60, 65, 69, 74, 78, 84, 92, 95, 99, 105, 109, 114, 118, 122, 131, 135, 137, 141, 141, 143, 149, 151, 155, 160, 162, 165, 169, 174, 180, 186, 197, 197, 209, 244, 256, 269], "q = (0, 0, 3/2)": [29, 29, 33, 33, 37, 50, 50, 56, 66, 67, 67, 85, 95, 95, 103, 109, 109, 112, 118, 118, 124, 137, 137, 141, 141, 146, 148, 148, 149, 160, 160, 162, 175, 175, 180, 193, 197, 197, 211, 256, 259, 259]}, "dispersion_cm-1": {"(ζ, 0, 0)": {"ζ = 0": [0, 0, 0, 33, 33, 37, 48, 54, 54, 59, 59, 90, 94, 94, 102, 102, 102, 117, 117, 125, 131, 131, 132, 143, 143, 152, 153, 153, 153, 157, 158, 158, 177, 186, 186, 198, 199, 199, 207, 241, 262, 262], "ζ = 3/4*": [23, 34, 36, 42, 42, 48, 51, 62, 65, 65, 70, 88, 96, 96, 106, 108, 111, 113, 115, 119, 126, 134, 138, 139, 142, 144, 148, 153, 154, 155, 160, 164, 171, 172, 179, 193, 197, 202, 208, 248, 259, 264], "ζ = 3/2": [27, 39, 43, 44, 48, 52, 60, 65, 69, 74, 78, 84, 92, 95, 99, 105, 109, 114, 118, 122, 131, 135, 137, 141, 141, 143, 149, 151, 155, 160, 162, 165, 169, 174, 180, 186, 197, 197, 209, 244, 256, 269]}, "(ζ, ζ, 0)": {"ζ = 0": [0, 0, 0, 33, 33, 37, 48, 54, 54, 59, 59, 90, 94, 94, 102, 102, 102, 117, 117, 125, 131, 131, 132, 143, 143, 152, 153, 153, 153, 157, 158, 158, 177, 186, 186, 198, 199, 199, 207, 241, 262, 262], "ζ = 1/3*": [24, 35, 39, 47, 49, 51, 52, 62, 65, 71, 82, 88, 96, 99, 107, 110, 111, 116, 117, 120, 125, 131, 137, 140, 143, 145, 147, 148, 154, 157, 161, 164, 168, 170, 180, 189, 196, 204, 208, 244, 258, 267], "ζ = 1/2": [27, 39, 43, 44, 48, 52, 60, 65, 69, 74, 78, 84, 92, 95, 99, 105, 109, 114, 118, 122, 131, 135, 137, 141, 141, 143, 149, 151, 155, 160, 162, 165, 169, 174, 180, 186, 197, 197, 209, 244, 256, 269]}, "(0, 0, ζ)": {"ζ = 0": [0, 0, 0, 33, 33, 37, 48, 54, 54, 59, 59, 90, 94, 94, 102, 102, 102, 117, 117, 125, 131, 131, 132, 143, 143, 152, 153, 153, 153, 157, 158, 158, 177, 186, 186, 198, 199, 199, 207, 241, 262, 262], "ζ = 3/4*": [19, 19, 35, 35, 37, 41, 52, 52, 58, 62, 62, 94, 97, 97, 104, 105, 105, 107, 114, 114, 136, 136, 136, 142, 142, 145, 150, 150, 151, 160, 160, 161, 178, 180, 180, 197, 198, 198, 207, 249, 261, 261], "ζ = 3/2": [29, 29, 33, 33, 37, 50, 50, 56, 66, 67, 67, 85, 95, 95, 103, 109, 109, 112, 118, 118, 124, 137, 137, 141, 141, 146, 148, 148, 149, 160, 160, 162, 175, 175, 180, 193, 197, 197, 211, 256, 259, 259]}}, "density_of_states": {"bin_width_cm-1": 20, "percent_of_modes": [1, 8, 10, 8, 7, 14, 10, 17, 9, 6, 4, 0, 4, 3]}, "mean_frequency_cm-1": 127, "mean_frequency_by_element_cm-1": {"Mg": 224, "In": 105, "Sn": 100, "Se": 130}, "debye_temperature_of_the_mean_frequency_K": 244, "widest_gap_cm-1": 29, "branch_groups": [{"branches": 39, "range_cm-1": [0, 212], "kinetic_energy_percent": {"Se": 60, "In": 31}}, {"branches": 3, "range_cm-1": [241, 269], "kinetic_energy_percent": {"Mg": 76, "Se": 24}}], "zero_point_energy_meV_per_atom": 23.7, "vibrational_free_energy_meV_per_atom": {"50 K": 22, "100 K": 16, "200 K": -10, "298 K": -48, "600 K": -206, "1000 K": -477}, "vibrational_entropy_J_per_K_mol_atoms": {"50 K": 7.0, "100 K": 17.2, "200 K": 31.9, "298 K": 41.3, "600 K": 58.4, "1000 K": 71.0}, "isochoric_heat_capacity_J_per_K_mol_atoms": {"50 K": 10.6, "100 K": 18.6, "200 K": 23.0, "298 K": 24.0, "600 K": 24.7, "1000 K": 24.9}, "isochoric_specific_heat_at_298_K_J_per_g_K": 0.272, "mean_on_site_force_constant_N_per_m": {"Mg": 77, "In": 95, "Sn": 91, "Se": 91}, "rms_displacement_along_one_axis_at_298_K_Å": {"Mg": 0.128, "In": 0.137, "Sn": 0.151, "Se": 0.128}, "rms_displacement_along_one_axis_at_0_K_Å": {"Mg": 0.061, "In": 0.045, "Sn": 0.046, "Se": 0.047}, "rms_displacement_by_axis_at_298_K_Å": {"Mg": {"c": 0.138, "perpendicular to c": 0.123}, "In": {"c": 0.158, "perpendicular to c": 0.125}, "Sn": {"c": 0.128, "perpendicular to c": 0.161}, "Se": {"c": 0.141, "perpendicular to c": 0.12}}}, "ground_state": {"method": "r²SCAN+rVV10", "program": "dft", "energy_above_hull_meV_per_atom": 66, "magnetic_order": "none"}, "notes_on_the_results": {"notes": ["The zone's boundary is listed only where a wave doubles the cell. The softest mode there has 46% of its kinetic energy on Se, 33% on In and 20% on Sn, and moves the atoms mostly along c."]}, "run_times": {"this_property": ["r²SCAN+rVV10 single point (14 atoms, 128 k-points): 46 s on 4 vCPUs (Intel Xeon).", "r²SCAN+rVV10 single point, 109 runs: from 30 s (14 atoms, 128 k-points) to 5.5 min (28 atoms, 200 k-points) on 16 vCPUs, summing to 3.4 h.", "phonopy, phonon spectrum and thermal properties from given force constants (14 atoms): 2 s on 4 vCPUs (AMD EPYC).", "phonopy, phonon density of states from given force constants (14 atoms): 2 s on 4 vCPUs (AMD EPYC).", "phonopy, phonon dispersion from given force constants (14 atoms): 1 s on 4 vCPUs (AMD EPYC).", "Together these used 54 vCPU-hours."]}}